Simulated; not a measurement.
{"formula": "CeCo2GeN", "space_group": "Cmcm", "property": "electric field gradients and quadrupole couplings", "method": {"name": "r²SCAN", "program": "dft", "known_error": "In our tests on 74 crystals, none a known magnet or with a U, 83 quadrupole couplings lay typically 10% from the measured ones, but small ones can be far off, and in four salts with nearly degenerate d orbitals Fe's Mössbauer splittings were mostly 1.6 to 3 times too large."}, "notes": ["The gradients are for atoms at rest. Vzz is the tensor's principal value of largest size. A coupling is the size of eQVzz/h, for the isotope's tabulated quadrupole moment Q (Stone, IAEA, INDC(NDS)-0833, 2021).", "Spin–orbit coupling is left out, which can move the gradients at and beside Ce. In our tests it moved some heavy elements' by next to nothing, and Bi's in Bi₂Se₃ by over half.", "The gradients are those of the magnetic state, whose order, uneven filling of the orbitals or slight distortion can give a site a gradient or an asymmetry that the structure's symmetry forbids. Where it makes a site's atoms differ, the largest is given. An NQR line leaves out the hyperfine field of that order, which would split it.", "The remaining notes are on the crystal's structure and ground state.", "r²SCAN leaves the 4f electron of trivalent Ce at the Fermi level, which can make an insulator a metal. A partly filled 4f shell has several states in r²SCAN, and a calculation can end in one that is up to 0.1 eV per atom above the lowest.", "A non-collinear magnetic order, of which none was calculated, may be lower.", "r²SCAN can give a metal moments that are too large, or that the real one lacks, and can choose the wrong order.", "r²SCAN puts the magnetic metals Cr, Fe and Co too low in energy beside many of their compounds, so this crystal's energy above the hull may be too high."], "caution": "Some of these results are doubtful; see the notes after them.", "structure": {"cell": {"a": 3.641, "b": 11.027, "c": 6.881}, "sites": [["Ce", "4c", 0, 0.454, 0.25], ["Co", "8f", 0, 0.1631, 0.0525], ["Ge", "4c", 0, 0.7301, 0.25], ["N", "4a", 0, 0, 0]], "relaxed_in": "r²SCAN", "starting_structure": "a calculated one from the Alexandria database"}, "values": {"sites": {"Ce": {"Vzz_1e21_V_per_m2": null}, "Co": {"Vzz_1e21_V_per_m2": -0.78, "asymmetry": 0.63, "Vzz_axis": "at 89° to its shortest bond (to N)", "isotope": "59Co", "quadrupole_coupling_size_MHz": 7.89, "highest_NQR_line_MHz": 1.62}, "Ge": {"Vzz_1e21_V_per_m2": 2.81, "asymmetry": 0.17, "isotope": "73Ge", "quadrupole_coupling_size_MHz": 13.3, "highest_NQR_line_MHz": 2.21}, "N": {"Vzz_1e21_V_per_m2": 0.69, "asymmetry": 0.48, "isotope": "14N", "quadrupole_coupling_size_MHz": 0.339, "highest_NQR_line_MHz": 0.295}}}, "ground_state": {"method": "r²SCAN", "program": "dft", "energy_above_hull_meV_per_atom": 29, "magnetic_order": "antiferromagnetic"}, "notes_on_the_results": {"notes": ["In 10²¹ V/m², Vzz comes out as −6.12 (asymmetry 0.41) at Ce. That isn't given as a value, since the f shell may be partly filled, and this calculation can't be relied on for which of its orbitals are filled.", "By Löwdin's projections, Co's d orbitals hold 7.80 electrons, and dxy + dx²−y² − (dxz + dyz)/2 − dz² is −0.09, with z along the axis of Vzz. These counts move charge from anions to cations, so they compare only between sites with like neighbours, and to about 0.03 electron. A positive imbalance makes Vzz more positive, but uneven p orbitals, which aren't counted, often outweigh it.", "At Ge and N, a coarser mesh of k-points may change the gradient by up to a quarter, or by 0.04 × 10²¹ V/m² where it is small."]}, "run_times": {"this_property": ["r²SCAN single point with electric field gradients, 2 runs (10 atoms, spin-polarised): 3.9 min (1,344 k-points) and 6.3 min (3,024 k-points) on 16 vCPUs (Intel Xeon).", "r²SCAN single point (10 atoms, 800 k-points, spin-polarised): 2.2 min on 16 vCPUs (Intel Xeon).", "Together these used 3.3 vCPU-hours."]}}